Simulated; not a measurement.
{"material": "amorphous La₇₅Hf₂₅ oxide", "nominal_atomic_percent": {"Hf": 9.52, "La": 28.57, "O": 61.9}, "how_its_cells_were_made": "The learned potential PET-MAD-S 1.6 cooled 6 melts of about 98 atoms (starting temperature 4300 to 4500 K) at 94 to 290 K/ps, with its pressure corrected to DFT's, to 45% of their starting temperature, and then to 300 K in a few ps. VASP, in r²SCAN+rVV10 without spin, then relaxed each glass's atoms and volume at 0 K. Springs kept the hot anions from pairing. So fast a quench leaves more disorder than a real glass has, and the composition may really crystallise or unmix.", "cell": "Number 3 of 6. One cell's values scatter about the glass's.", "atoms_in_the_cell": {"Hf": 9, "La": 28, "O": 60}, "structure": {"method": "A learned potential's quench, last relaxed in r²SCAN+rVV10 by our DFT code.", "cubic_cell_side_angstrom": 11.439, "positions_angstrom": {"Hf": [[1.5, 1.46, 1.29], [4.7, 6.0, 4.66], [11.17, 10.54, 2.1], [6.77, 3.33, 6.52], [6.34, 8.67, 6.82], [10.29, 8.51, 11.06], [0.81, 5.69, 5.84], [11.09, 1.38, 10.2], [0.46, 8.3, 8.35]], "La": [[10.11, 8.73, 5.24], [8.08, 0.77, 4.87], [2.57, 9.02, 0.35], [5.66, 0.35, 7.69], [0.48, 0.58, 5.4], [9.56, 4.59, 0.09], [4.34, 1.62, 10.92], [5.67, 5.05, 10.03], [5.58, 9.1, 3.52], [8.09, 0.17, 1.08], [8.45, 5.66, 4.76], [8.68, 6.7, 8.33], [0.08, 6.6, 2.44], [10.31, 3.33, 7.29], [10.24, 2.79, 2.95], [9.4, 10.76, 8.2], [1.75, 4.65, 10.64], [2.4, 8.8, 5.12], [6.74, 3.6, 2.15], [4.43, 1.05, 3.87], [3.41, 3.43, 7.1], [7.9, 7.39, 1.62], [2.27, 11.01, 8.81], [3.74, 7.35, 8.35], [2.29, 3.7, 3.45], [6.07, 9.32, 10.29], [4.21, 6.17, 1.36], [7.72, 2.37, 9.76]], "O": [[4.56, 4.56, 3.16], [8.25, 4.56, 7.06], [5.44, 4.79, 6.07], [9.22, 0.62, 10.19], [10.35, 5.91, 6.41], [0.25, 4.71, 4.06], [2.13, 8.63, 9.49], [7.21, 9.94, 8.13], [11.4, 0.98, 8.25], [6.14, 2.99, 11.34], [1.69, 10.92, 1.52], [1.69, 1.67, 10.66], [2.71, 2.17, 5.14], [8.91, 4.87, 2.47], [8.0, 1.67, 7.33], [10.07, 8.58, 7.57], [3.39, 1.92, 1.83], [8.08, 4.88, 9.86], [9.77, 10.93, 5.91], [1.9, 6.3, 0.85], [1.18, 9.9, 6.95], [3.62, 1.37, 8.4], [0.81, 1.57, 3.21], [11.23, 9.85, 9.76], [3.4, 5.09, 8.85], [3.75, 10.36, 4.07], [6.41, 6.71, 3.66], [6.5, 5.66, 0.82], [8.4, 8.38, 10.41], [3.73, 7.49, 3.31], [5.61, 1.75, 5.8], [5.83, 3.16, 8.37], [6.29, 0.42, 10.11], [10.99, 7.02, 9.63], [6.58, 1.03, 2.79], [9.49, 9.73, 1.12], [6.54, 10.2, 5.39], [1.61, 7.14, 7.14], [1.04, 4.05, 7.06], [0.6, 3.51, 1.25], [4.51, 9.7, 7.86], [3.73, 4.26, 11.43], [2.83, 5.31, 5.23], [10.57, 3.23, 9.82], [11.0, 0.77, 0.78], [7.66, 3.29, 4.58], [10.3, 2.2, 5.28], [6.46, 9.37, 1.34], [4.69, 7.75, 5.87], [9.4, 7.5, 3.44], [9.53, 0.27, 3.0], [3.71, 10.7, 10.73], [0.34, 10.09, 3.98], [0.34, 8.72, 1.18], [6.21, 7.32, 8.47], [7.88, 7.61, 6.16], [9.96, 6.78, 0.68], [4.46, 7.56, 10.81], [0.67, 7.39, 4.58], [8.65, 2.56, 0.97]]}}, "density": {"method": "The volume that VASP's r²SCAN+rVV10 gave after the learned potential's quench.", "known_error": "It was 4% from the measured density (root mean square) in 45 oxide glasses and dense films.", "g_per_cm3": 7.16}, "thermal_conductivity": {"method": "Calculated by the harmonic theory of Allen and Feldman, in r²SCAN+rVV10 without spin, by our plane-wave PAW DFT code. That relaxed the cell's atoms again at its volume, to 0.003 eV/Å, and found its force constants by perturbation theory, at 500 eV and Γ. They were interpolated to 4×4×4 wavevectors, with the long-ranged forces of the Born charges. A mode's diffusivity sums its couplings to the others by the heat flux, and we gave that sum's delta function a Gaussian's standard deviation of 0.86 meV, which is four spacings of the lower half of the modes. The modes have Bose–Einstein statistics, and the structure is frozen at every temperature. Anharmonicity, the long free paths of sound waves, any electrons' heat and a film's interfaces are left out.", "known_error": "It usually reads low, and it failed its check on films. For about 55 bulk oxide glasses at room temperature, it gave a median 0.8 of the measured value, and 0.65 to 1.1 for eight in ten. About a quarter of those were measured as diffusivities, which we multiplied by our own heat capacities. For 19 oxide and nitride films the median was 0.8 too, but that range was 0.5 to 1.6, and it predicted the changes between one laboratory's films no better than assuming none. In–Zn and In–Ga–Zn oxides read 0.45 to 0.75, and no oxide of Hf or Zr could be checked. Other temperatures are nearly unchecked, and the cold values can be much lower still, as Si₃N₄'s was at 100 K.", "at_300_k_w_per_m_k": 0.77, "along_x_y_and_z_at_300_k_w_per_m_k": [0.782, 0.753, 0.775], "by_temperature_w_per_m_k": {"100 K": 0.437, "150 K": 0.577, "200 K": 0.67, "250 K": 0.73, "300 K": 0.77, "400 K": 0.816, "500 K": 0.841, "600 K": 0.855}}, "dielectric_response": {"method": "Perturbation theory in r²SCAN+rVV10 by our DFT code, on a shifted 2×2×2 mesh, with the ions' part from the harmonic modes at Γ. One soft mode can dominate that part in a cell.", "known_error": "These weren't themselves checked against measurements. In 356 oxide cells both constants were a median 2% above those of a method in VASP, whose static constant erred by about 25% against measured oxides. That one was 1.6 to 1.8 times too high for five of nine films with much La or Zr, and only 0.4 to 0.6 of the four highest measured constants, those of Nb₂O₅, SrTa₂O₆, LaLuO₃ and a bismuth borate.", "electronic_dielectric_constant": 4.41, "static_dielectric_constant": 28.0, "mean_born_charges_e": {"Hf": 4.84, "La": 4.14, "O": -2.66}}, "notes_on_the_results": {"remarks": ["1 of the 6 melts showed Bragg peaks at first, and ended amorphous only when cooled again, faster."]}, "run_times": ["r²SCAN+rVV10 relaxation, perturbation theory with a field and Allen–Feldman sums in our DFT code (97 atoms): 782 s on 16 vCPUs (AMD EPYC)."]}